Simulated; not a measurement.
{"fragment": "Al(CH3)2I", "formula": "AlC2H6I", "face": "Cu(111)", "about": "Part of a network of reactions for the thermal atomic layer deposition of Cu on itself. The slab was cut from the crystal at rev-vdW-DF2's lattice (a = 3.608 Å), and is 6.2 Å thick, with its lowest 50% of atoms held. In rev-vdW-DF2's tests of this slab with Cl, CO and an adatom, a finer k-mesh than the energies' moved an energy of adsorption by up to 0.02 eV (1.4%), a wider cell (where the site was the same) by 0.03 eV (2.2%), and more held layers by 0.04 eV (3.0%), where the percentages are of those energies' mean size.", "method": "Plane-wave PAW DFT. rev-vdW-DF2 made the structures and vibrations, from starts that learned potentials proposed, and r²SCAN+rVV10, optB88-vdW and RPBE are single points on those structures. optB88-vdW is close kin to rev-vdW-DF2, so their agreement shows little, and RPBE has no dispersion, so it binds large fragments too weakly. A star marks what is adsorbed. Each fragment is alone in its cell on a clean face, where a film that grows is crowded and rough. Energies are electronic, with no zero-point energy unless they say so. The slab is Cu64, with its lowest 32 atoms held, in a cell of 0.90 nm² by 22.5 Å, with a dipole correction. Its k-mesh is 2×2 shifted for structures and 4×4 shifted for energies, which are extrapolated from a Gaussian smearing of 0.2 eV. Each energy had a search for lower electronic states. rev-vdW-DF2's also tested for a magnet, and the other methods have spin only where it found one. Free molecules and solids were relaxed in rev-vdW-DF2 too, in cells and meshes of their own, and each method has one cutoff for them and the slab. Atoms count as bonded within 1.22 times the sum of their covalent radii plus 0.1 Å, and hollows of different stacking aren't told apart. Wavenumbers are with the slab held still, so by the reduced mass the stretch of a bond to one of its atoms is too low, by up to about half where that atom is much the lighter.", "search": "The learned potential PET-MAD relaxed 112 starts, which were made by docking it at random sites. It then tried 64 changes to the lowest. Another learned potential relaxed 144 more starts. DFT relaxed 3 of the proposed structures.", "known_errors": ["Against 9 binding energies of H, O and small molecules on Ru, Rh and Ir, derived from measurements, the mean absolute error was 0.33 eV (29% of the mean size) in rev-vdW-DF2, 0.49 (43%) in r²SCAN+rVV10, 0.33 (29%) in optB88-vdW and 0.29 (25%) in RPBE. In rev-vdW-DF2, all of them were too strong. RPBE's error is mostly that of NH₃ and two alkanes, which it binds too weakly or not at all. In rev-vdW-DF2, 7 differences between them of over 0.2 eV (0.61 on average) were 25% off, and 100% had the right sign. So rev-vdW-DF2 missed our pass mark (0.2 eV and 25%, with differences under 50% off and 85% right in sign). Trends between faces are barely tested. No measured case had a halogen, a precursor or a large ligand, or was on Mo or a compound.", "In all 26 whole reactions that were checked against tabulated enthalpies (of metal halides, carbonyls and RuO₄), all four methods put the way from the gaseous precursor to the film too far uphill, by a mean 1.6 to 1.9 eV a molecule (47% to 57% of the mean size). Their spread doesn't show this error, and how it's shared among the steps is unknown.", "A random 75 early fragments were searched again, about three times as hard and from another seed. In rev-vdW-DF2 that found a state over 0.1 eV lower (3% of a mean formation energy) in 6 of them, by at most 0.8 eV. The larger ones among them had had about 50 to 65 starts on PET-MAD, where later ones have 112."], "first_starts_that_became_something_else_on_PET-MAD": {"Al(CH3)2* + I*": 2}, "adsorption_energy_eV": {"reaction": "Al(CH3)2I(g) → Al(CH3)2I*", "rev-vdW-DF2": -1.64, "r²SCAN+rVV10": -2.05, "optB88-vdW": -1.67, "RPBE": -0.48, "range": "1.57 eV, 108% of their mean size (0.41 eV without RPBE)", "signs": "agree"}, "formation_energy_eV": {"reaction": "Al(solid) + 2 CH4(g) + HI(g) → Al(CH3)2I* + 1.5 H2(g)", "rev-vdW-DF2": -1.38, "r²SCAN+rVV10": -1.71, "optB88-vdW": -1.6, "RPBE": -0.13, "range": "1.58 eV, 131% of their mean size (0.33 eV without RPBE)", "signs": "agree"}, "desorption": {"about": "Whole, by detailed balance with an ideal gas, assuming that every collision sticks with no barrier, on 15 sites a nm². It may react sooner. The adsorbate's atoms vibrate harmonically on a rigid slab, with imaginary modes and those under 50 cm⁻¹ raised to that, which understates the entropy of what is loosely bound.", "°C": [200, 300, 400], "rev-vdW-DF2_zero_point_change_on_adsorbing_eV": -0.0, "free_energy_of_adsorption_at_10_Pa_eV": {"rev-vdW-DF2": [-0.34, -0.08, 0.18], "r²SCAN+rVV10": [-0.74, -0.48, -0.23], "optB88-vdW": [-0.36, -0.1, 0.15], "RPBE": [0.82, 1.08, 1.34]}, "log10_rate_constant_per_s": {"rev-vdW-DF2": [0.1, 3.0, 5.0], "r²SCAN+rVV10": [-4.1, -0.5, 2.0], "optB88-vdW": [-0.1, 2.8, 4.9], "RPBE": [12.5, 13.2, 13.7], "range": [16.6, 13.7, 11.7], "range_without_RPBE": [4.2, 3.5, 3.0]}}, "in_rev-vdW-DF2": {"bonded": "Al to 3 Cu; I to 3 Cu", "bonds_to_the_slab_Å": {"Al1–Cu(s)": [2.64, 2.64, 2.67], "I10–Cu(s)": [2.76, 2.76, 2.76]}, "own_bonds_Å": {"Al1–C2": 1.98, "Al1–C6": 1.98, "Al1–I10": 3.04}, "bader_charge_e": 0.18, "bader_charges_e": {"Al1": 1.94, "C2": -0.7, "C6": -0.7, "I10": -0.34}, "work_function_eV": {"clean": 5.02, "with_it": 4.77}, "d_band_centre_of_the_bonded_atoms_when_clean_eV": -2.44, "largest_move_of_a_slab_atom_Å": 0.05, "wavenumbers_cm-1": "35 40 52 78 86 94 97 108 114 132 146 205 541 575 591 642 644 706 1152 1162 1379 1384 1385 1397 2910 2916 2987 2988 3005 3005", "poses_and_their_eV_above_it_on_the_structures_mesh": [["Al to 3 Cu; I to 3 Cu", 0.0], ["Al to 3 Cu; I to 3 Cu", 0.06]], "structure_Å": "Al1 0.00 0.00 2.23; C2 -0.60 -1.61 3.21; H3 0.21 -2.36 3.24; H4 -0.83 -1.32 4.25; H5 -1.48 -2.11 2.78; C6 1.10 1.33 3.21; H7 1.08 2.34 2.79; H8 0.73 1.38 4.25; H9 2.15 1.00 3.23; I10 -2.63 1.52 2.35; Cu(s) -0.06 -1.42 0.01; Cu(s) -1.32 0.76 0.04; Cu(s) 1.20 0.77 0.01; Cu(s) -3.93 0.76 0.04; Cu(s) -2.63 3.02 0.04"}, "run_times": ["a search for a fragment's poses with the learned potential PET-MAD (74 atoms): 416 s on 16 vCPUs (Intel Xeon).", "relaxations with a learned potential, and not DFT (74 atoms): 18 s on one shared H100.", "rev-vdW-DF2 relaxation of a slab, 4 runs (64 to 74 atoms): 33 to 111 s each on 16 vCPUs (AMD EPYC, Intel Xeon).", "rev-vdW-DF2 single point on a slab, with a search for lower electronic states, 3 runs (64 to 74 atoms): 61 to 662 s each on 16 vCPUs (AMD EPYC, Intel Xeon).", "r²SCAN+rVV10 single point on a slab, with a search for lower electronic states, 2 runs (64 to 74 atoms): 156 to 570 s each on 16 vCPUs (AMD EPYC, Intel Xeon).", "optB88-vdW single point on a slab, with a search for lower electronic states, 2 runs (64 to 74 atoms): 51 to 59 s each on 16 vCPUs (AMD EPYC).", "RPBE single point on a slab, with a search for lower electronic states, 2 runs (64 to 74 atoms): 42 to 300 s each on 16 vCPUs (AMD EPYC, Intel Xeon).", "rev-vdW-DF2 force constants of an adsorbate by finite differences in the DFT code, 2 runs (74 atoms): 886 to 1,021 s each on 16 vCPUs (Intel Xeon)."]}